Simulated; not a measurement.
{"formula": "CoO", "space_group": "Fm-3m", "property": "sound speeds, the Debye temperature, and rough estimates of the thermal conductivity", "method": {"name": "Christoffel's equation for sound, starting from the crystal as relaxed in RPBE", "program": "dft", "in_general": "The elastic constants, from strained cells in the ground state's own method, give the speeds and the Debye temperature. Cahill's model gives the conductivity of a glass, and Slack's formula a rough one for the crystal, with no scattering calculated and the anharmonicity guessed from Poisson's ratio. In our test on 51 measured crystals, with r²SCAN's elastic constants, Slack's was typically off by a factor of 2.6, either way. The ground state's own program gives the stresses. Our own scripts fit the elastic constants to them, and apply the published formulas.", "caveats": ["The ground state's runs didn't search the filling of the open d or f shell, so a state of lower energy, perhaps with a gap, may have been missed."]}, "values": {"longitudinal_sound_speed_of_a_polycrystal_in_km/s": null, "shear_sound_speed_of_a_polycrystal_in_km/s": null, "Debye_mean_of_the_sound_speeds_in_km/s": null, "highest_sound_speed_in_any_direction_in_km/s": null, "lowest_sound_speed_in_any_direction_in_km/s": null, "acoustic_impedance_of_a_polycrystal_in_MRayl": null, "Debye_temperature_from_the_elastic_constants_in_K": null, "least_lattice_thermal_conductivity_at_300_K_by_Cahill's_model_in_W/(m_K)": null, "lattice_thermal_conductivity_at_300_K_by_Slack's_formula_in_W/(m_K)": null}, "structure": {"cell": {"a": 4.294}, "sites": [["Co", "4a", 0, 0, 0], ["O", "4b", 0.5, 0.5, 0.5]], "relaxed_in": "RPBE", "starting_structure": "a measured one from the Crystallography Open Database"}, "notes_on_the_results": {"notes": ["Sound, from the elastic constants by the DFT code's RPBE: not settled. A strained cell lies 1.2 meV per atom higher than it would if its stress were linear in the strain, so the stresses give no reliable elastic constants. That can happen where a strain lets an open shell's orbitals or spins settle into another state, or where the crystal is near an instability."]}, "run_times": {"this_calculation": ["RPBE relaxation in a fixed cell for the elastic constants, 5 runs (4 atoms, 24×24×24 k-mesh, spin-polarised, 1 step): 39 to 73 s each on 16 vCPUs, summing to 4.6 min."]}}